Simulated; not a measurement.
{"formula": "Ti3GeO8", "space_group": "C222", "property": "self-trapping of a carrier as a small polaron", "of": {"carrier": "electron"}, "method": {"name": "r²SCAN supercell at one k-point, searched from several distortions in PBEsol, with the carrier's self-interaction avoided by taking its energy from an orbital of the distorted, neutral cell and its forces from a run with a twentieth of it, and corrected for the cell's size", "program": "VASP 6.6.1, with our DFT code for the permittivities, and pydefect 0.10.1 for the correction", "known_error": "In 34 cases in oxides and halides, of which only three were free holes, it agreed with measurement on whether a carrier traps itself."}, "notes": ["A starting distortion around a single atom was calculated for Ti, and for no other element.", "Only a few of the crystal's bonds and sites were distorted, so a trap elsewhere isn't ruled out.", "The remaining notes are on the crystal's structure and ground state.", "The gap in r²SCAN is typically 20 to 30% too narrow, by our tests."], "caution": "Some of these results are doubtful; see the notes after them.", "values": {"trapping_energy_eV": 0.0}, "structure": {"cell": {"a": 5.296, "b": 9.565, "c": 5.297}, "sites": [["Ti", "2a", 0, 0, 0], ["Ti", "4k", 0.25, 0.25, 0.7498], ["Ge", "2c", 0.5, 0, 0.5], ["O", "4g", 0, 0.2047, 0], ["O", "4h", 0, 0.301, 0.5], ["O", "8l", 0.2472, 0.4593, 0.7456]], "relaxed_in": "r²SCAN", "starting_structure": "a calculated one from the Alexandria database"}, "ground_state": {"method": "r²SCAN", "program": "our DFT code", "energy_above_hull_meV_per_atom": 30, "magnetic_order": "none"}, "notes_on_the_results": {"notes": ["The supercell has 72 atoms, and its images lie 9.6 Å apart. In that cell, at one mean-value k-point, away from Γ, VASP relaxed three starting distortions with PBEsol, and then with r²SCAN the lowest that stayed localised and the likeliest that didn't. In r²SCAN, at that k-point, the undistorted cell's lowest empty orbital is 97% on Ti, counting only what lies within spheres about the atoms, which would miss much of it if it is s-like.", "No self-trapped electron was found. Held on a single Ti (one with 6 O neighbours), it costs 0.04 eV more than a free electron at the conduction-band bottom, and is on the verge of spreading out. So the trapping energy is given as 0, though that cost is within this method's error. A large polaron, wider than the cell, isn't ruled out."]}, "run_times": {"this_property": ["Our DFT code, r²SCAN single point (12 atoms, 72 k-points): 13 s on 4 vCPUs (Intel Xeon Platinum 8259CL).", "Our DFT code, r²SCAN DFPT Γ-point phonons, permittivity and Born charges with their ground state (12 atoms, 5×5×5 k-mesh, further k-points of its own for the field's response): 3.0 min on 4 vCPUs (Intel Xeon Platinum 8488C).", "pydefect, finite-size charge corrections, 5 runs: 2 to 3 s each on 4 vCPUs (Intel Xeon), summing to 12 s."]}}